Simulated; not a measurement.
{"series": "Ions by the loss of NtBu from Ta(NtBu)(NMe2)ₙ, in the gas", "what_changes": "the number of NMe2 ligands, n", "about": "These values are gathered from the members' own records, and the series may have further members that aren't given here. A pair of members is compared in the methods that have both. The methods disagree on it if two put it in opposite orders, each by more than any stated margin, and it's otherwise too close to tell if one is within that margin. Signs are counted likewise. A percentage is null where the mean size is within the margin. Agreement between methods doesn't show that they're right.", "quantities": [{"quantity": "the threshold at 0 K of dissociative attachment, with the electron on what is lost, in eV", "methods_and_checks": ["A threshold is the least energy that an electron has to bring for the parts at rest, with no barrier or resonance calculated, and a negative one means that the step gives out energy. Single points in PySCF, in a triple-zeta basis with diffuse functions (quadruple zeta for CCSD(T)), on ωB97X-D3(BJ) structures, with a shared spin–orbit shift and, unless the value is vertical, zero-point energy. A member may never have been made. Each ion has the lowest form that any start reached. Other isomers weren't searched for, and may lie lower. Thresholds of attachment aren't checked against measurements."], "members": [{"member": "e⁻ + Ta(NtBu) → Ta + NtBu⁻", "note": "ωB97M-V is 0.36 eV from CCSD(T) for this value, so the main value is unsure. One determinant may give only part of the spin–orbit lowering of the free Ta, so thresholds that produce it may be too high.", "ωB97M-V": 5.23, "PBE0-D3(BJ)": 5.48, "r²SCAN-D4": 5.43, "B2GP-PLYP-D3(BJ)": 5.8, "CCSD(T)": 5.59}, {"member": "e⁻ + Ta(NtBu)(NMe2) → Ta(NMe2) + NtBu⁻", "note": "In the reference determinant of B2GP-PLYP-D3(BJ), Ta(NMe2) is a mixture of spins (⟨S²⟩ is 2.19, against 2.00 for a pure triplet), which makes B2GP-PLYP-D3(BJ) less sure.", "ωB97M-V": 5.49, "PBE0-D3(BJ)": 5.6, "r²SCAN-D4": 5.48, "B2GP-PLYP-D3(BJ)": 6.04}, {"member": "e⁻ + Ta(NtBu)(NMe2)2 → Ta(NMe2)2 + NtBu⁻", "ωB97M-V": 5.54, "PBE0-D3(BJ)": 5.7, "r²SCAN-D4": 5.72, "B2GP-PLYP-D3(BJ)": 5.92}, {"member": "e⁻ + Ta(NtBu)(NMe2)3 → Ta(NMe2)3 + NtBu⁻", "ωB97M-V": 5.86, "PBE0-D3(BJ)": 5.92, "r²SCAN-D4": 5.8, "B2GP-PLYP-D3(BJ)": 6.18}], "agreement": {"margin": 0.05, "all methods": {"on_each_member's_sign": {"agree": 4, "disagree": 0}, "on_each_pair's_order": {"agree": 4, "disagree": 1, "too_close_to_tell": 1}}, "PBE0-D3(BJ) against ωB97M-V": {"on_each_member's_sign": {"agree": 4, "disagree": 0}, "on_each_pair's_order": {"agree": 5, "disagree": 0, "too_close_to_tell": 1}, "mean_difference": 0.145, "mean_absolute_difference_as_percent_of_the_mean_size": 2.6, "mean_absolute_difference_in_changes_between_members_as_percent_of_their_mean_size": 32.0}, "r²SCAN-D4 against ωB97M-V": {"on_each_member's_sign": {"agree": 4, "disagree": 0}, "on_each_pair's_order": {"agree": 4, "disagree": 0, "too_close_to_tell": 2}, "mean_difference": 0.0775, "mean_absolute_difference_as_percent_of_the_mean_size": 2.0, "mean_absolute_difference_in_changes_between_members_as_percent_of_their_mean_size": 50.0}, "B2GP-PLYP-D3(BJ) against ωB97M-V": {"on_each_member's_sign": {"agree": 4, "disagree": 0}, "on_each_pair's_order": {"agree": 5, "disagree": 0, "too_close_to_tell": 1}, "mean_difference": 0.455, "mean_absolute_difference_as_percent_of_the_mean_size": 8.2, "mean_absolute_difference_in_changes_between_members_as_percent_of_their_mean_size": 47.4}}}, {"quantity": "the threshold at 0 K of dissociative ionisation, in eV", "methods_and_checks": ["A threshold is the least energy that an electron has to bring for the parts at rest, with no barrier or resonance calculated, and a negative one means that the step gives out energy. Single points in PySCF, in a triple-zeta basis with diffuse functions (quadruple zeta for CCSD(T)), on ωB97X-D3(BJ) structures, with a shared spin–orbit shift and, unless the value is vertical, zero-point energy. A member may never have been made. Each ion has the lowest form that any start reached. Other isomers weren't searched for, and may lie lower. The check that follows covers only the members that are marked as within it. On 16 measured thresholds of dissociative ionisation (of halomethanes, three hydrides and three carbonyls), ωB97M-V is off by a mean of 0.25 eV (2.1%), which passes the limit of 3% that was set beforehand, as do its trends."], "members": [{"member": "e⁻ + Ta(NtBu) → Ta⁺ + NtBu + 2 e⁻", "note": "CCSD(T) is unsure, since its triples move it by 0.77 eV for this value. One determinant may give only part of the spin–orbit lowering of the free Ta⁺, so thresholds that produce it may be too high.", "ωB97M-V": 13.22, "PBE0-D3(BJ)": 13.08, "r²SCAN-D4": 12.97, "B2GP-PLYP-D3(BJ)": 13.65, "CCSD(T)": 13.55}, {"member": "e⁻ + Ta(NtBu)(NMe2) → Ta(NMe2)⁺ + NtBu + 2 e⁻", "note": "The doublet of Ta(NMe2)⁺ lies too close to its quartet to be sure of its spin.", "ωB97M-V": 12.43, "PBE0-D3(BJ)": 12.15, "r²SCAN-D4": 12.13, "B2GP-PLYP-D3(BJ)": 12.79}, {"member": "e⁻ + Ta(NtBu)(NMe2)2 → Ta(NMe2)2⁺ + NtBu + 2 e⁻", "note": "The methods disagree on the spin of Ta(NMe2)2⁺: the triplet is lower in PBE0-D3(BJ) and r²SCAN-D4, by up to 0.04 eV. The relaxed Ta(NMe2)2⁺ is taken as the singlet in every method. In ωB97M-V, Ta(NMe2)2⁺ is a mixture of spins (⟨S²⟩ is 0.69, against 0.00 for a pure singlet), and no energy is corrected for that.", "ωB97M-V": 11.59, "PBE0-D3(BJ)": 11.49, "r²SCAN-D4": 11.46, "B2GP-PLYP-D3(BJ)": 11.87}, {"member": "e⁻ + Ta(NtBu)(NMe2)3 → Ta(NMe2)3⁺ + NtBu + 2 e⁻", "ωB97M-V": 11.12, "PBE0-D3(BJ)": 10.93, "r²SCAN-D4": 10.83, "B2GP-PLYP-D3(BJ)": 11.3}], "agreement": {"margin": 0.05, "all methods": {"on_each_member's_sign": {"agree": 4, "disagree": 0}, "on_each_pair's_order": {"agree": 6, "disagree": 0}}, "PBE0-D3(BJ) against ωB97M-V": {"on_each_member's_sign": {"agree": 4, "disagree": 0}, "on_each_pair's_order": {"agree": 6, "disagree": 0}, "mean_difference": -0.177, "mean_absolute_difference_as_percent_of_the_mean_size": 1.5, "mean_absolute_difference_in_changes_between_members_as_percent_of_their_mean_size": 8.3}, "r²SCAN-D4 against ωB97M-V": {"on_each_member's_sign": {"agree": 4, "disagree": 0}, "on_each_pair's_order": {"agree": 6, "disagree": 0}, "mean_difference": -0.242, "mean_absolute_difference_as_percent_of_the_mean_size": 2.0, "mean_absolute_difference_in_changes_between_members_as_percent_of_their_mean_size": 7.7}, "B2GP-PLYP-D3(BJ) against ωB97M-V": {"on_each_member's_sign": {"agree": 4, "disagree": 0}, "on_each_pair's_order": {"agree": 6, "disagree": 0}, "mean_difference": 0.312, "mean_absolute_difference_as_percent_of_the_mean_size": 2.6, "mean_absolute_difference_in_changes_between_members_as_percent_of_their_mean_size": 11.6}}}, {"quantity": "the threshold at 0 K of dissociative attachment, with the electron on what remains, in eV", "methods_and_checks": ["A threshold is the least energy that an electron has to bring for the parts at rest, with no barrier or resonance calculated, and a negative one means that the step gives out energy. Single points in PySCF, in a triple-zeta basis with diffuse functions (quadruple zeta for CCSD(T)), on ωB97X-D3(BJ) structures, with a shared spin–orbit shift and, unless the value is vertical, zero-point energy. A member may never have been made. Each ion has the lowest form that any start reached. Other isomers weren't searched for, and may lie lower. Thresholds of attachment aren't checked against measurements."], "members": [{"member": "e⁻ + Ta(NtBu) → Ta⁻ + NtBu", "note": "One determinant may give only part of the spin–orbit lowering of the free Ta⁻, so thresholds that produce it may be too high.", "ωB97M-V": 5.73, "PBE0-D3(BJ)": 5.54, "r²SCAN-D4": 5.49, "B2GP-PLYP-D3(BJ)": 6.25, "CCSD(T)": 5.94}, {"member": "e⁻ + Ta(NtBu)(NMe2) → Ta(NMe2)⁻ + NtBu", "ωB97M-V": 5.61, "PBE0-D3(BJ)": 5.53, "r²SCAN-D4": 5.56, "B2GP-PLYP-D3(BJ)": 6.2}, {"member": "e⁻ + Ta(NtBu)(NMe2)2 → Ta(NMe2)2⁻ + NtBu", "note": "In the reference determinant of B2GP-PLYP-D3(BJ), Ta(NMe2)2⁻ is a mixture of spins (⟨S²⟩ is 2.29, against 2.00 for a pure triplet), which makes B2GP-PLYP-D3(BJ) less sure.", "ωB97M-V": 5.73, "PBE0-D3(BJ)": 5.77, "r²SCAN-D4": 5.85, "B2GP-PLYP-D3(BJ)": 6.21}, {"member": "e⁻ + Ta(NtBu)(NMe2)3 → Ta(NMe2)3⁻ + NtBu", "note": "In the reference determinant of B2GP-PLYP-D3(BJ), Ta(NMe2)3⁻ is a mixture of spins (⟨S²⟩ is 1.46, against 0.75 for a pure doublet), which makes B2GP-PLYP-D3(BJ) less sure. In B2GP-PLYP-D3(BJ), Ta(NMe2)3⁻ slid away from the electronic state that it started in.", "ωB97M-V": 6.28, "PBE0-D3(BJ)": 6.17, "r²SCAN-D4": 6.11, "B2GP-PLYP-D3(BJ)": 6.85}], "agreement": {"margin": 0.05, "all methods": {"on_each_member's_sign": {"agree": 4, "disagree": 0}, "on_each_pair's_order": {"agree": 3, "disagree": 1, "too_close_to_tell": 2}}, "PBE0-D3(BJ) against ωB97M-V": {"on_each_member's_sign": {"agree": 4, "disagree": 0}, "on_each_pair's_order": {"agree": 4, "disagree": 0, "too_close_to_tell": 2}, "mean_difference": -0.085, "mean_absolute_difference_as_percent_of_the_mean_size": 1.8, "mean_absolute_difference_in_changes_between_members_as_percent_of_their_mean_size": 35.8}, "r²SCAN-D4 against ωB97M-V": {"on_each_member's_sign": {"agree": 4, "disagree": 0}, "on_each_pair's_order": {"agree": 4, "disagree": 1, "too_close_to_tell": 1}, "mean_difference": -0.085, "mean_absolute_difference_as_percent_of_the_mean_size": 2.5, "mean_absolute_difference_in_changes_between_members_as_percent_of_their_mean_size": 59.7}, "B2GP-PLYP-D3(BJ) against ωB97M-V": {"on_each_member's_sign": {"agree": 4, "disagree": 0}, "on_each_pair's_order": {"agree": 3, "disagree": 0, "too_close_to_tell": 3}, "mean_difference": 0.54, "mean_absolute_difference_as_percent_of_the_mean_size": 9.3, "mean_absolute_difference_in_changes_between_members_as_percent_of_their_mean_size": 18.9}}}]}